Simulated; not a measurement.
{"formula": "Tb2Sn2O7", "space_group": "Fd-3m", "property": "surface energy and band edges", "of": {"face": "(1 1 1)", "terminations": ["half a plane of O, with O at 0.23 Å beneath it as cut", "half a plane of O, with 3 O at 1.50 Å and TbSn3 at 2.03 Å beneath it as cut"]}, "method": {"name": "r²SCAN on a slab", "program": "our DFT code"}, "notes": ["The cut leaves half of one plane on each side, and a face that ends in a whole plane can have very different values.", "The cut breaks 14.9 Tb–O (2.26 to 2.50 Å) and 6.4 Sn–O (2.05 Å) bonds per nm², for the two new faces together.", "The slab's two sides differ, so its energy and stress are their means, and any pair of numbers is in the order of the terminations.", "The slab is bare and stoichiometric. A learned potential (PET-OMat) chose its cut.", "The values leave out spin–orbit coupling.", "The remaining notes are on the crystal's structure and ground state.", "Tb is calculated as trivalent, with its 4f electrons held in the core, so their moment and levels are left out. Its PAW file is pslibrary's, regenerated with an added f projector that was set by agreement with VASP.", "Tb's filled 4f level can really lie above the anions' bands, and narrow the gap greatly.", "The gap in r²SCAN is usually too narrow, unless a real 4f level lies inside it.", "The ground state's values with spin–orbit coupling are our DFT code's without it, plus the changes that VASP finds in r²SCAN, since our DFT code can't add it with our PAW files that hold 4f electrons in the core."], "caution": "Some of these results are doubtful; see the notes after them.", "values": {"mean_surface_energy_J_per_m2": null, "ionisation_energy_eV": null, "electron_affinity_eV": null}, "structure": {"origin_choice": 2, "cell": {"a": 10.417}, "sites": [["Tb", "16c", 0, 0, 0], ["Sn", "16d", 0.5, 0.5, 0.5], ["O", "8a", 0.125, 0.125, 0.125], ["O", "48f", 0.4128, 0.125, 0.125]], "relaxed_in": "r²SCAN", "starting_structure": "a calculated one from the Materials Project", "slab": {"atoms": 132, "thickness_A": 18.0, "surface_cell": {"a": 7.37, "b": 12.76, "gamma": 90.0}}}, "ground_state": {"method": "r²SCAN", "program": "our DFT code", "energy_above_hull_meV_per_atom": 0, "magnetic_order_without_4f_moments": "none"}, "notes_on_the_results": {"notes": ["As cut, the slab has an electric field inside, from a polar cut or from charge that passes between its sides, and it wasn't relaxed. Another termination of this face needn't have one. Such a field tilts a slab's levels, and makes its energy depend on its thickness. So its figures are unreliable, and none is given as a value."], "on_the_method": {"known_error": "None applies, since it gives no value."}}, "run_times": {"this_property": ["The learned potential PET-OMat, first guess at the structure, which DFT may not use (22 atoms): 12 s on 4 vCPUs (AMD EPYC).", "The learned potential PET-OMat, screening and relaxations of candidate slabs, 6 runs: from 64 s (at most 128 atoms, 1 face) to 4.2 min (at most 128 atoms, 7 faces) on 16 vCPUs, summing to 15 min.", "Our DFT code, r²SCAN single point, 25 runs: from 17 s (66 atoms, 6 k-points, cell with vacuum) to 25 min (176 atoms, 32 k-points, cell with vacuum) on 16 vCPUs, summing to 2.0 h.", "Our DFT code, r²SCAN single point, 4 runs: from 11 s (22 atoms, 36 k-points) to 24 s (44 atoms, 24 k-points) on 4 vCPUs (AMD EPYC), summing to 72 s.", "Our DFT code, r²SCAN single point, 2 runs (22 atoms): 19 s (42 k-points) and 7.2 min (896 k-points) on 4 vCPUs (Intel Xeon).", "Our DFT code, r²SCAN relaxation in a fixed cell, 3 runs (cell with vacuum): from 41 s (66 atoms, 6 k-points, 5 steps) to 2.3 min (110 atoms, 20 k-points, 7 steps) on 16 vCPUs (AMD EPYC), summing to 3.9 min.", "Our DFT code, HSE06 single point, 2 runs: 18 s (22 atoms, 16 k-points) and 2.0 h (66 atoms, 6 k-points, cell with vacuum) on 16 vCPUs (AMD EPYC).", "Our DFT code, r²SCAN single point with band energies, 2 runs (22 atoms, bands at 1 k-point): 6 s (16 k-points) and 6 s (3×3×3 k-mesh) on 4 vCPUs (AMD EPYC).", "Together these used 71 vCPU-hours.", "These runs were for 8 cuts of its faces together."]}}